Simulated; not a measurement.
{"formula": "YPtZn4", "space_group": "Cmcm", "property": "relaxed structure and formation energy", "method": {"name": "r²SCAN", "program": "dft", "known_error": "On alloys and other crystals with few anions or none in our tests, it missed measured formation enthalpies by 0.05 eV per atom and volumes by 1.5% on average. Its competing phases and elements may have used any of our builds. Put on one zero, their energies agreed within 0.13 meV per atom in nine of ten, but about one magnetic run in fifty ended in another state."}, "notes": ["A learned potential took the relaxation's first steps, and DFT finished it. No distortion of lower symmetry was looked for, except any that an order of spins or orbitals brings, so the crystal may be unstable against one.", "The values with spin–orbit coupling rest on a further run, with no atom moved. All the others leave it out.", "The hull is built from a list of measured and predicted phases of these elements, in the same method. Most of those were relaxed by a learned potential and then loosely by DFT, which in a few left the potential's cell as it was.", "In our tests the cohesive energies of 22 transition metals missed by 0.4 eV per atom on average, and a compound carries its elements' errors in proportion.", "The states at the Fermi level are averaged over about 0.1 eV.", "A label such as Zn1 counts that element's sites, in the structure's order.", "The formation energy is relative to hcp Y (ferromagnetic in r²SCAN, unlike the real metal; the moments lower that metal by about 40 meV per Y atom), fcc Pt and hcp Zn.", "Our list of phases has no other structure of this formula, so none was compared."], "values": {"formation_energy_eV_per_atom": -0.49, "energy_above_hull_meV_per_atom": 101, "cohesive_energy_eV_per_atom": 3.1, "band_gap_eV": 0.0, "states_at_fermi_level_per_eV_per_atom": 0.45, "unenhanced_sommerfeld_coefficient_mJ_per_K2_per_mol_of_atoms": 1.05, "density_g_per_cm3": 8.65, "volume_Å3_per_atom": 17.46, "magnetic_order": "none", "formation_energy_with_spin_orbit_eV_per_atom": -0.482, "band_gap_with_spin_orbit_eV": 0.0, "states_at_fermi_level_with_spin_orbit_per_eV_per_atom": 0.44, "dimensions_of_bonding": 3, "is_polar": false, "nearest_neighbours_Å": {"Zn–Zn": 2.53, "Pt–Zn": 2.54, "Y–Zn": 2.98}, "neighbours": {"Y": "13 Zn at 2.98 to 3.47 Å and 2 Pt at 2.99 Å", "Pt": "7 Zn (2 at 2.54, 1 at 2.58 and 4 at 2.59 Å) and 2 Y at 2.99 Å", "Zn1": "8 Zn (2 at 2.68, 4 at 2.83 and 2 at 3.33 Å) and 4 Y at 3.24 Å [distorted cuboctahedron]", "Zn2": "1 Pt at 2.58 Å, 8 Zn (4 at 2.83 and 4 at 2.84 Å) and 3 Y (1 at 3.01 and 2 at 3.43 Å) [distorted cuboctahedron]", "Zn3": "4 Zn (1 at 2.53, 1 at 2.68 and 2 at 2.84 Å), 3 Pt (1 at 2.54 and 2 at 2.59 Å) and 3 Y (2 at 2.98 and 1 at 3.47 Å) [2 more Zn at 3.31 Å]"}, "shortest_distances_of_other_pairs_Å": {"Pt–Pt": 3.92}, "lowest_mixture_of_other_formulas": [{"formula": "Y2Zn17", "space_group": "R-3m", "share_of_atoms": 0.452, "formation_energy_eV_per_atom": -0.283, "structure_is_from": "the Materials Project"}, {"formula": "YPt2Zn4", "space_group": "P4_2/mnm", "share_of_atoms": 0.333, "formation_energy_eV_per_atom": -0.72, "structure_is_from": "Alexandria"}, {"formula": "YPtZn", "space_group": "Pnma", "share_of_atoms": 0.214, "formation_energy_eV_per_atom": -1.04, "structure_is_by_analogy": true}], "energy_above_that_mixture_meV_per_atom": 101}, "structure": {"cell": {"a": 4.033, "b": 15.59, "c": 6.664}, "sites": [["Y", "4c", 0, 0.377, 0.25], ["Pt", "4c", 0, 0.7353, 0.25], ["Zn", "4a", 0, 0, 0], ["Zn", "4c", 0, 0.57, 0.25], ["Zn", "8f", 0, 0.1697, 0.0601]], "relaxed_in": "r²SCAN", "before_relaxation": {"source": "a calculated one from the Alexandria database", "space_group": "Cmcm", "cell": {"a": 4.078, "b": 15.688, "c": 6.768}, "sites": [["Y", "4c", 0, 0.3764, 0.25], ["Pt", "4c", 0, 0.7353, 0.25], ["Zn", "4a", 0, 0, 0], ["Zn", "4c", 0, 0.5689, 0.25], ["Zn", "8f", 0, 0.1703, 0.0591]]}}, "notes_on_the_results": {"notes": ["No lower state came from starting with parallel or opposed spins."]}, "run_times": {"relaxation_and_ground_state": ["The learned potential PET-MAD, first guess at the structure, which DFT may not use (12 atoms): 10 s on 4 vCPUs (AMD EPYC).", "r²SCAN single point, 8 runs (12 atoms): from 10 s (162 k-points, light settings) to 24 s (162 k-points, spin-polarised, light settings) on 4 vCPUs (AMD EPYC), summing to 2.0 min.", "r²SCAN single point, 5 runs: from 19 s (12 atoms, 480 k-points) to 27 s (24 atoms, 100 k-points, spin-polarised, light settings) on 16 vCPUs, summing to 1.8 min.", "r²SCAN relaxation, 2 runs (12 atoms): 12 s (200 k-points, 6 steps) and 14 s (480 k-points, 4 steps) on 16 vCPUs.", "r²SCAN single point with band energies (12 atoms, 240 k-points, bands at 217 k-points): 14 s on 16 vCPUs (AMD EPYC).", "r²SCAN single point with density of states (12 atoms, 135 k-points, 1,080-point k-mesh for the density of states): 11 s on 16 vCPUs (AMD EPYC).", "r²SCAN+SOC single point with density of states (12 atoms, 135 k-points, 1,080-point k-mesh for the density of states): 49 s on 16 vCPUs (AMD EPYC).", "Together these used 64 vCPU-minutes."]}}